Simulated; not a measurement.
{"formula": "CuInO2", "space_group": "P6_3/mmc", "property": "point defect", "of": {"defect": "O vacancy"}, "method": {"name": "HSE06 supercell at one k-point, with the atoms held where r²SCAN left them after a search in PBEsol, and corrected for its size", "program": "VASP 6.6.1, with our DFT code for the band gap and the permittivities, and pydefect 0.10.1 for the correction", "known_error": "Seven anion vacancies' levels were 0.5 eV from measured ones on average."}, "notes": ["Charges from +2 to 0 were calculated, in a supercell of 72 atoms whose images lie 9.9 Å apart. There, at one mean-value k-point, away from Γ, VASP relaxed six defect structures with PBEsol, and then, with r²SCAN, the best at each charge that the defect held. A relaxation stops, often at its first step in the second functional, once it is predicted to gain under 4 meV more in the first or 8 meV in the second, and that gain is counted. One that runs out of steps may have up to 50 meV left. The size correction (after Kumagai and Oba) uses a static permittivity of 6.7 to 9.0 by axis.", "VASP then ran HSE06 on one of the defect's structures and on the perfect cell, with the atoms held. Those are the states that were stable in r²SCAN or might become so, and the hybrid hasn't tested any other charge. The valence-band top is the perfect cell's highest level, moved by r²SCAN's step from its k-point to the true top, and the gap of 1.7 eV is HSE06's by our DFT code.", "The remaining notes are on the crystal's structure and ground state.", "r²SCAN binds monovalent Cu in oxides too weakly against divalent Cu and the metal, by about 0.1 eV for each Cu atom in our test against measurement. So it makes Cu₂O unstable against CuO and Cu, though the real one is stable.", "r²SCAN puts Cu's and Ag's filled d levels too high, so such a compound's gap is typically 0.8 to 1.5 eV too narrow, and can close."], "caution": "Some of these results are doubtful; see the notes after them.", "structure": {"cell": {"a": 3.307, "c": 11.545}, "sites": [["Cu", "2c", "1/3", "2/3", 0.25], ["In", "2a", 0, 0, 0], ["O", "4f", "1/3", "2/3", 0.0916]], "relaxed_in": "r²SCAN", "starting_structure": "a calculated one from the Open Quantum Materials Database"}, "values": {"host_band_gap_eV": 1.68, "stable_charges": [0], "further_charges_may_be_stable": true, "transition_levels": []}, "ground_state": {"method": "r²SCAN", "program": "our DFT code", "energy_above_hull_meV_per_atom": 21, "magnetic_order": "none"}, "notes_on_the_results": {"notes": ["The defect is neutral at every Fermi level, with no level found in the gap. No positive state was found to be stable in the gap. No negative state was found to be stable in the gap.", "Counting from the valence-band top, the study from r²SCAN's energies, in the same gap, has no level in the gap.", "At a charge of 0, its nearest Cu (at first 1.83 Å away) moves about 0.4 Å inwards, and its 3 nearest In (at first 2.18 Å away) move about 0.1 Å inwards.", "No run was made at a negative charge, since the search stops where PBEsol shows no level of the defect's own for more electrons, so such a state isn't ruled out."]}, "run_times": {"this_property": ["Our DFT code, r²SCAN single point (8 atoms, 98 k-points): 5 s on 4 vCPUs (AMD EPYC).", "Our DFT code, HSE06 single point with band energies (8 atoms, 192 k-points, bands at 2 k-points): 37 s on 16 vCPUs (AMD EPYC).", "Our DFT code, r²SCAN single point with band energies (8 atoms, 243 k-points, bands at 4 k-points): 5 s on 4 vCPUs (AMD EPYC).", "Our DFT code, r²SCAN DFPT Γ-point phonons, permittivity and Born charges with their ground state (8 atoms, 300 k-points, further k-points of its own for the field's response): 36 s on 16 vCPUs (AMD EPYC).", "pydefect, finite-size charge corrections, 3 runs: 2 s each on 4 vCPUs (AMD EPYC), summing to 6 s.", "Its runs, timed or not, include those on the perfect crystal, and the semilocal search for the defect's structures."]}}